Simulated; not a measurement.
{"formula": "CdGeN2", "space_group": "Pna2_1", "property": "point defect", "of": {"defect": "Fe on Ge's site"}, "method": {"name": "r²SCAN supercell at one k-point, searched from several starting structures in PBEsol, relaxed in VASP, given its energies by single points in our DFT code, corrected for its size, and set against HSE06's band edges", "program": "VASP 6.6.1 for the supercells' structures, with our DFT code for their energies, our DFT code for the band edges and the permittivity, and pydefect 0.10.1 for the correction", "known_error": "Twenty-nine levels of Ti to Cu, nearly all in tetrahedral semiconductors, were 0.2 eV from measured ones on average, but both in gaps of over 3.5 eV were 0.8 too high; formation energies were 0.5 eV off for Schottky and Frenkel pairs, nearly all in halides, and a like calculation of neutral oxygen vacancies was 0.8 eV off. All those tests but the oxygen vacancies' had VASP's energies for the supercells, and not our DFT code's. The cells weren't relaxed again in our DFT code, which would usually change the energies only slightly. A capture's relaxation and emission peak are more sensitive to that."}, "notes": ["Charges from +4 to −4 were calculated, in a supercell of 64 atoms whose images lie 10.4 Å apart. There, at one mean-value k-point, away from Γ, VASP relaxed 42 defect structures with PBEsol, and then, with r²SCAN, the best at each charge that the defect held. A relaxation stops, often at its first step in the second functional, once it is predicted to gain under 4 meV more in the first or 8 meV in the second, and that gain is counted. One that runs out of steps may have up to 50 meV left. The size correction (after Kumagai and Oba) uses a static permittivity of 10.8 to 11.9 by axis.", "The remaining notes are on the crystal's structure and ground state.", "The gap in r²SCAN is typically 20 to 30% too narrow, by our tests."], "caution": "Some of these results are doubtful; see the notes after them.", "structure": {"cell": {"a": 5.613, "b": 6.891, "c": 5.425}, "sites": [["Cd", "4a", 0.0789, 0.1236, 0], ["Ge", "4a", 0.0662, 0.6254, 0.0033], ["N", "4a", 0.0475, 0.5928, 0.3435], ["N", "4a", 0.1143, 0.1576, 0.4151]], "relaxed_in": "r²SCAN", "starting_structure": "a calculated one from the Materials Project"}, "values": {"host_band_gap_eV": 2.27, "stable_charges": [2, 1, 0, -1], "further_charges_may_be_stable": true, "transition_levels": [{"charges": "+2/+1", "above_valence_band_eV": 0.9, "below_conduction_band_eV": 1.36}, {"charges": "+1/0", "above_valence_band_eV": 1.25, "below_conduction_band_eV": 1.01}, {"charges": "0/-1", "above_valence_band_eV": 1.64, "below_conduction_band_eV": 0.62}], "formation_energy_with_fermi_level_at_valence_band_top_eV": {"+4": 0.64, "+3": -0.02, "+2": -0.22, "+1": 0.68, "0": 1.94, "-1": 3.58}, "formation_energy_with_fermi_level_in_mid_gap_eV": 1.81, "growth_for_these_energies": {"chemical_potentials_from_elements_at_0_K_eV": {"Fe": -0.24, "Ge": -0.3}, "in_equilibrium_with": ["elemental Cd", "solid Ge₃N₄ from the Materials Project", "solid FeN from the Materials Project"]}, "unpaired_electrons": {"+2": 2, "+1": null, "0": 4, "-1": 5}, "capture_of_a_carrier": {"charge_before": 2, "captures": "electron", "zero_phonon_line_eV": 1.36, "relaxation_energy_eV": 0.27, "mean_phonon_energy_meV": 75, "huang_rhys_factor": null, "classical_barrier_to_nonradiative_capture_eV": null, "emission_peak_if_radiative_eV": 1.09, "emission_width_at_300_K_eV": 0.36}}, "ground_state": {"method": "r²SCAN", "program": "our DFT code", "energy_above_hull_meV_per_atom": 0, "magnetic_order": "none"}, "notes_on_the_results": {"notes": ["Aligned by the mean electrostatic potential, HSE06's valence-band top lies 0.56 eV below r²SCAN's, and its conduction-band bottom 0.22 eV above r²SCAN's, whose gap is 1.48 eV with the supercell's settings. Unless it is said below, a deep level stays put while those edges move, so its depth changes by that edge's shift.", "The formation energies and levels are from single points in our DFT code with r²SCAN, at the same k-point, on the structures that VASP relaxed: the perfect cell's and the defect's at charges of +4, +3, +2, +1, 0 and −1. The elements' energies are our DFT code's too, as the chemical potentials are. The structures, the spins, the orbitals that decide which states count and the relaxation that follows a capture are VASP's. So are r²SCAN's own gap and band edges above. Any other structure's energy is VASP's, plus the two codes' difference at the nearest of those charges.", "At a charge of −1, with five unpaired electrons and 84% of the atoms' spin on one Fe, it has 4 N at 1.92 to 1.94 Å, where Ge had 4 N at 1.86 Å. At a charge of 0, with four unpaired electrons and 86% of the atoms' spin on one Fe, it has 4 N at 1.86 to 1.89 Å, where Ge had 4 N at 1.86 Å. At a charge of +1, with one unpaired electron and 83% of the atoms' spin on one Fe, it has 4 N at 1.78 Å, where Ge had 4 N at 1.86 Å. At a charge of +2, with two unpaired electrons and 82% of the atoms' spin on one Fe, it has 4 N at 1.76 Å, where Ge had 4 N at 1.86 Å.", "By these energies the crystal can't form from N₂ at 1000 K and 1 bar (−1.03 eV for N), so the growth that needs the least of that gas is taken, whether or not it is the best.", "At a charge of +2 the defect can capture an electron from the conduction-band bottom, which frees 1.36 eV. The atoms then move, by 0.9 amu^½ Å in mass-weighted distance, and give 0.27 eV to phonons, so the emission peaks at 1.09 eV. Of that relaxation, 0.14 eV is the correction for the cell's size, mostly for the ions' polarisation beyond it. The motion and its forces are only those within the cell. By the forces that set off that motion, the phonons' mean energy is 75 meV. That makes the band 0.34 eV wide at half its height in the cold, and 0.36 eV at 300 K. The classical barrier to capture and the Huang–Rhys factor are too sensitive to the small forces that were left on the initial structure to be given. Any error in HSE06's gap passes into these energies. Stiff modes rule the phonons' mean energy, so a Huang–Rhys factor made from it would be a lower bound. This isn't the light of a transition within Fe's own d or f shells, which wasn't calculated. In our tests in GaN, this method's emission peaks were 0.15 to 0.9 eV too low.", "Where Fe has a partly filled d or f shell, its levels are less sure, since r²SCAN misplaces such a shell. The spin isn't settled, since with three unpaired electrons the charge of +1 lies only about 0.04 eV higher than with one. At a charge of +4 a state with two unpaired electrons lay lowest in PBEsol, but had some of its charge in a band. So the one that was kept, with no unpaired electrons, may be an excited state, and that charge more stable than it seems.", "With the Fermi level less than 0.11 eV above the valence-band top its energy is below zero, so it would form until it had pushed the Fermi level back.", "The size correction reaches 2.2 eV, so the energy at a charge of +4 is less sure. Only the nearest neighbours are listed, so longer bonds may be left out."]}, "run_times": {"this_property": ["Our DFT code, r²SCAN single point, 8 runs: from 8 s (16 atoms, 48 k-points) to 2.6 min (64 atoms, 1 k-point, spin-polarised, charged cell) on 4 vCPUs (Intel Xeon), summing to 10 min.", "Our DFT code, HSE06 single point with band energies (16 atoms, 90 k-points, bands at 1 k-point): 1.9 min on 16 vCPUs (AMD EPYC).", "Our DFT code, r²SCAN single point with band energies (16 atoms, 108 k-points, bands at 4 k-points): 14 s on 4 vCPUs (AMD EPYC 9R45).", "Our DFT code, r²SCAN DFPT Γ-point phonons, permittivity and Born charges with their ground state (16 atoms, 120 k-points, further k-points of its own for the field's response): 9 s on one H100 GPU.", "pydefect, finite-size charge corrections, 49 runs: 2 to 3 s each on 4 vCPUs (AMD EPYC), summing to 1.7 min.", "Its runs, timed or not, include those on the perfect crystal, and any on an element, but not those behind its hull of competing phases."]}}